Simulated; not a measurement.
{"formula": "C14Cl10", "space_group": "P-1", "property": "Bader charges", "method": {"name": "r²SCAN+rVV10, with Bader's analysis of the density", "program": "our DFT code", "known_error": "In our tests on over 100 crystals, our DFT code's and VASP's mean charges of an element differed by 0.01 e in the median, and by about 0.3 e at most, in perchlorates, where our DFT code's match a calculation with all the electrons."}, "notes": ["Sites are numbered by element in the order of the structure's list, and are given only where an element's atoms differ by 0.05 e or more.", "A Bader charge is not an oxidation state: in a salt it's usually smaller, and in an alloy it also counts how the atoms share the space.", "Our own script averages the atoms' charges, and gives any maximum of the density on a bond between two like atoms of a non-metal or metalloid to those atoms."], "caution": "The crystal's structure or ground state is in some doubt; see the notes after the results.", "values": {"mean_charges_e": {"C": 0.12, "Cl": -0.17}, "charges_of_unlike_sites_e": {"C1": 0.13, "C2": 0.12, "C3": 0.07, "C4": 0.06, "C5": 0.05, "C6": 0.15, "C7": 0.14, "C8": 0.15, "C9": 0.15, "C10": 0.06, "C11": 0.14, "C12": 0.14, "C13": 0.15, "C14": 0.16}, "mean_basin_volumes_Å3": {"C": 9.1, "Cl": 27.0}}, "structure": {"cell": {"a": 7.087, "b": 9.465, "c": 12.391, "alpha": 103.79, "beta": 97.51, "gamma": 87.88}, "sites": [["C", "2i", 0.1739, 0.3961, 0.2616], ["C", "2i", 0.1864, 0.1447, 0.3373], ["C", "2i", 0.2116, 0.2643, 0.1857], ["C", "2i", 0.2088, 0.1311, 0.2241], ["C", "2i", 0.2121, 0.4101, 0.3786], ["C", "2i", 0.224, 0.9954, 0.1448], ["C", "2i", 0.2357, 0.9907, 0.0337], ["C", "2i", 0.2388, 0.2541, 0.0718], ["C", "2i", 0.2441, 0.1207, -0.0032], ["C", "2i", 0.2302, 0.2766, 0.4173], ["C", "2i", 0.2301, 0.5445, 0.4617], ["C", "2i", 0.2766, 0.5465, 0.574], ["C", "2i", 0.2874, 0.2837, 0.5331], ["C", "2i", 0.3149, 0.4157, 0.6096], ["Cl", "2i", 0.0449, 0.5262, 0.2079], ["Cl", "2i", 0.0648, 0.0158, 0.3768], ["Cl", "2i", 0.2553, 0.8273, 0.9399], ["Cl", "2i", 0.2738, 0.1096, 0.8604], ["Cl", "2i", 0.2155, 0.7105, 0.428], ["Cl", "2i", 0.2517, 0.8341, 0.1852], ["Cl", "2i", 0.2902, 0.4043, 0.0258], ["Cl", "2i", 0.2997, 0.7083, 0.6725], ["Cl", "2i", 0.3517, 0.1296, 0.5797], ["Cl", "2i", 0.4093, 0.4243, 0.745]], "relaxed_in": "r²SCAN+rVV10", "starting_structure": "a calculated one from the Materials Cloud three-dimensional crystals database, as copied in the data set Massive Atomic Diversity"}, "ground_state": {"method": "r²SCAN+rVV10", "program": "our DFT code", "energy_above_hull_meV_per_atom": 159, "magnetic_order": "none"}, "notes_on_the_results": {"notes": ["The remaining notes are on the crystal's structure and ground state.", "In our tests on crystals of molecules, so narrow a gap in r²SCAN+rVV10 was typically 25 to 40% narrower than HSE06's, which may itself be too narrow."]}, "run_times": {"this_property": ["Our DFT code, r²SCAN+rVV10 single point with Bader charges (48 atoms, 60 k-points): 73 s on 16 vCPUs (Intel Xeon)."]}}